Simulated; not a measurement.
{"formula": "NiCoMnSe3", "space_group": "P2_1/m", "property": "orbital make-up of the electronic states", "method": {"name": "r²SCAN+rVV10, with Löwdin's projections of the states", "program": "our DFT code", "known_error": "In our tests on 61 crystals, our DFT code and VASP agreed within 0.05 eV on a centre and 1 point on a share nine times in ten, but another choice of orbitals often changes a share by 10 to 60% of itself, and typically moves a centre by 0.1 eV, or by 0.3 for an early metal's d and 0.7 for a metal's p."}, "notes": ["Our DFT code projects the states on free atoms' orbitals, made orthogonal by Löwdin's method, and our own script averages over energy, so counts and shares are approximate.", "A shell's centre is the mean energy of the middle 80% of its filled states, over all its element's atoms, and its marks are the means around their 10% and 90% points. Its count includes its share of the bonds, so a formally empty shell has one too.", "Energies are from the Fermi level, and states are counted down to −12 eV, or −17 for Se 4p. A shell may have gaps between its marks, so its centre is a mean and needn't be a level. Weight in a distant band can pull a mark far out, and the centre too.", "Densities of states are of both spins, and are converged to about 5%, except beside narrow peaks and in dips. Those at the Fermi level are averaged over about 0.1 eV, so beside a steep edge they take in its tail.", "The rest of the states lies in shells that aren't named, such as most elements' outer s, or in no orbital, as between the atoms. Most metals' empty p shells aren't projected on, so their neighbours' counts and shares take in part of that weight.", "These states are calculated without spin–orbit coupling, which would split Se 4p.", "The remaining notes are on the crystal's structure and ground state.", "Without a U, r²SCAN+rVV10 can turn an insulating sulfide or selenide with moments into a metal, as r²SCAN did GaV₄S₈ in our tests, though most such metals had no gap in HSE06 either.", "r²SCAN+rVV10 can give a metal moments that are too large, or that the real one lacks, and can choose the wrong order."], "structure": {"cell": {"a": 6.816, "b": 3.59, "c": 9.54, "beta": 102.09}, "sites": [["Ni", "2e", 0.0511, 0.25, 0.4222], ["Co", "2e", 0.596, 0.25, 0.0841], ["Mn", "2e", 0.2249, 0.25, 0.7018], ["Se", "2e", 0.5762, 0.25, 0.8335], ["Se", "2e", 0.7292, 0.25, 0.4985], ["Se", "2e", 0.941, 0.25, 0.1723]], "relaxed_in": "r²SCAN+rVV10", "starting_structure": "a calculated one from the Open Quantum Materials Database"}, "values": {"filled_shells": {"Ni 3d": {"electrons_per_atom": 8.8, "centre_eV": -2.28, "lower_mark_eV": -4.4, "upper_mark_eV": -0.8}, "Co 3d": {"electrons_per_atom": 7.7, "centre_eV": -2.52, "lower_mark_eV": -4.7, "upper_mark_eV": -0.6}, "Mn 3d": {"electrons_per_atom": 5.5, "centre_eV": -3.19, "lower_mark_eV": -4.9, "upper_mark_eV": -1.2}, "Se 4p": {"electrons_per_atom": 4.6, "centre_eV": -3.76, "lower_mark_eV": -5.9, "upper_mark_eV": -1.0}}, "states_at_the_fermi_level_per_eV_per_atom": 0.37, "mean_states_per_eV_per_atom_in_ranges_from_the_fermi_level": {"−1.5 to 0 eV": 0.96, "−0.3 to 0 eV": 0.49, "0 to 0.3 eV": 0.37, "0 to 1.5 eV": 0.5}, "shares_at_the_fermi_level_percent": {"Se 4p": 36, "Co 3d": 31, "Ni 3d": 23, "Mn 3d": 6, "the rest": 4}, "states_at_the_fermi_level_per_eV_per_atom_of_its_element": {"Ni 3d": 0.51, "Co 3d": 0.68, "Mn 3d": 0.14, "Se 4p": 0.26}}, "ground_state": {"method": "r²SCAN+rVV10", "program": "our DFT code", "energy_above_hull_meV_per_atom": 109, "magnetic_order": "antiferromagnetic"}, "notes_on_the_results": {"notes": ["Within 1.5 eV of the Fermi level the density of states, per eV and atom and averaged over about 0.1 eV, is highest (1.47) at −1.10 eV. It stays above half of that from −1.63 to −0.58 eV, which reaches beyond those 1.5 eV. Within 1.5 eV of the Fermi level it is lowest (0.36) at +0.25 eV."]}, "run_times": {"this_property": ["Our DFT code, r²SCAN+rVV10 single point with density of states (24 atoms, 120 k-points, 756-point k-mesh for the density of states, spin-polarised): 8.2 min on 16 vCPUs (AMD EPYC)."]}}